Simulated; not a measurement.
{"formula": "C10H15Br2Cl3O", "space_group": "P2_1", "property": "orbital make-up of the electronic states", "method": {"name": "r²SCAN+rVV10, with Löwdin's projections of the states", "program": "our DFT code", "known_error": "In our tests on 61 crystals, our DFT code and VASP agreed within 0.05 eV on a centre and 1 point on a share nine times in ten, but another choice of orbitals often changes a share by 10 to 60% of itself, and typically moves a centre by 0.1 eV, or by 0.3 for an early metal's d and 0.7 for a metal's p."}, "notes": ["Our DFT code projects the states on free atoms' orbitals, made orthogonal by Löwdin's method, and our own script averages over energy, so counts and shares are approximate.", "A shell's centre is the mean energy of the middle 80% of its filled states, over all its element's atoms, and its marks are the means around their 10% and 90% points. Its count includes its share of the bonds, so a formally empty shell has one too.", "Energies are from the valence-band top, and states are counted down to −12 eV. A shell may have gaps between its marks, so its centre is a mean and needn't be a level. Weight in a distant band can pull a mark far out, and the centre too.", "The shares of the highest filled and the lowest empty state are means over any states that are degenerate with them. Those within 0.3 eV can differ, since a flatter band nearby can outweigh that state.", "The rest of the states lies in shells that aren't named, such as most elements' outer s, or in no orbital, as between the atoms.", "These states are calculated without spin–orbit coupling, which would split Br 4p.", "The remaining notes are on the crystal's structure and ground state.", "In a crystal of molecules, the gap in r²SCAN+rVV10 was typically 35 to 45% narrower than by G₀W₀ in our tests."], "caution": "Some of these results are doubtful; see the notes after them.", "structure": {"cell": {"a": 11.127, "b": 6.122, "c": 11.63, "beta": 115.85}, "sites": [["C", "2a", 0.0165, 0, 0.3201], ["C", "2a", 0.1138, 0.5291, 0.7987], ["C", "2a", 0.1651, 0.3133, 0.8718], ["C", "2a", 0.2139, 0.1547, 0.8017], ["C", "2a", 0.2672, 0.3554, 0.01], ["C", "2a", 0.3271, 0.1536, 0.0908], ["C", "2a", 0.3878, 0.5499, 0.6063], ["C", "2a", 0.4033, 0.21, 0.2316], ["C", "2a", 0.4159, 0.8123, 0.3058], ["C", "2a", 0.4834, 0.0269, 0.3136], ["H", "2a", 0.0147, 0.8684, 0.3819], ["H", "2a", 0.0468, 0.8032, 0.8377], ["H", "2a", 0.1007, 0.9832, 0.2971], ["H", "2a", 0.1384, 0.1232, 0.705], ["H", "2a", 0.1915, 0.5816, 0.77], ["H", "2a", 0.2221, 0.4621, 0.0552], ["H", "2a", 0.2425, -0.0012, 0.8517], ["H", "2a", 0.2475, 0.0373, 0.0769], ["H", "2a", 0.3017, 0.2246, 0.796], ["H", "2a", 0.3284, 0.833, 0.3244], ["H", "2a", 0.3282, 0.4191, 0.5458], ["H", "2a", 0.3813, 0.7411, 0.2105], ["H", "2a", 0.3964, 0.0732, 0.0606], ["H", "2a", 0.466, 0.3529, 0.2443], ["H", "2a", 0.483, 0.6964, 0.3754], ["O", "2a", 0.1012, 0.6801, 0.8838], ["Br", "2a", 0.01, 0.1807, 0.8932], ["Br", "2a", 0.0566, 0.2662, 0.4257], ["Cl", "2a", 0.283, 0.2983, 0.2917], ["Cl", "2a", 0.297, 0.7896, 0.5848], ["Cl", "2a", 0.4035, 0.5199, 0.007]], "relaxed_in": "r²SCAN+rVV10", "starting_structure": "a measured one from the Crystallography Open Database"}, "values": {"filled_shells": {"C 2p": {"electrons_per_atom": 2.8, "centre_eV": -4.8, "lower_mark_eV": -8.6, "upper_mark_eV": -1.8}, "H 1s": {"electrons_per_atom": 0.7, "centre_eV": -5.23, "lower_mark_eV": -10.4, "upper_mark_eV": -2.2}, "O 2p": {"electrons_per_atom": 4.7, "centre_eV": -3.52, "lower_mark_eV": -8.0, "upper_mark_eV": -0.6}, "Br 4p": {"electrons_per_atom": 5.1, "centre_eV": -1.61, "lower_mark_eV": -4.5, "upper_mark_eV": -0.6}, "Cl 3p": {"electrons_per_atom": 5.1, "centre_eV": -2.4, "lower_mark_eV": -5.7, "upper_mark_eV": -1.0}}, "shares_within_0.3_eV_of_the_valence_band_top_percent": {"C 2p": 59, "Cl 3p": 32, "H 1s": 5, "Br 4p": 2, "the rest": 1}, "shares_within_0.3_eV_of_the_conduction_band_bottom_percent": {"C 2p": 41, "Br 4p": 22, "Cl 3p": 12, "H 1s": 6, "the rest": 18}, "shares_of_the_highest_filled_state_percent": {"C 2p": 58, "Cl 3p": 32, "H 1s": 5, "Br 4p": 4, "the rest": 1}, "shares_of_the_lowest_empty_state_percent": {"C 2p": 39, "Br 4p": 25, "Cl 3p": 12, "H 1s": 7, "the rest": 17}}, "ground_state": {"method": "r²SCAN+rVV10", "program": "our DFT code", "energy_above_hull_meV_per_atom": 138, "magnetic_order": "none"}, "notes_on_the_results": {"notes": ["What a shell has below the lowest energy that is counted, as in the 2s bands of N, O and F, is left out, so its count can be short. That limit may run through a band here, so the marks and centres of H 1s may depend on it."]}, "run_times": {"this_property": ["Our DFT code, r²SCAN+rVV10 single point with density of states (62 atoms, 36 k-points, 324-point k-mesh for the density of states): 6.2 min on 16 vCPUs (Intel Xeon)."]}}